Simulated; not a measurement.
{"formula": "Rb2CuCl4·2H2O", "space_group": "P4_2/mnm", "property": "relaxed structure and formation energy", "method": {"name": "r²SCAN", "program": "dft", "known_error": "On oxides and halides in our tests, it missed measured formation enthalpies by 0.07 eV per atom and volumes by 1% on average. Its competing phases and elements may have used one too. Put on one zero, their energies agreed within 0.13 meV per atom in nine of ten, but about one magnetic run in fifty ended in another state."}, "notes": ["A learned potential took the relaxation's first steps, and DFT finished it. No distortion of lower symmetry was looked for, except any that an order of spins or orbitals brings, so the crystal may be unstable against one.", "The hull is built from a list of measured and predicted phases of these elements, in the same method. Most of those were relaxed by a learned potential and then loosely by DFT, which in a few left the potential's cell as it was.", "In our tests the cohesive energies of 22 transition metals missed by 0.4 eV per atom on average, and a compound carries its elements' errors in proportion.", "The formation energy leaves out zero-point energy, which matters with so much hydrogen.", "A label such as Cl1 counts that element's sites, in the structure's order.", "Our list of phases has no other structure of this formula, so none was compared.", "r²SCAN can choose the wrong magnetic order, or give one to a crystal that really has none."], "caution": "Some of these results are doubtful; see the notes after them.", "values": {"formation_energy_eV_per_atom": -1.359, "energy_above_hull_meV_per_atom": 4, "cohesive_energy_eV_per_atom": 3.33, "band_gap_eV": 1.53, "gap_is_direct": false, "least_direct_gap_eV": 1.73, "density_g_per_cm3": 2.94, "volume_Å3_per_atom": 17.92, "magnetic_order": "ferromagnetic", "kind_of_order_is_decided_in_this_method": true, "net_moment_μB_per_formula_unit": 1.0, "dimensions_of_bonding": 3, "is_polar": false, "nearest_neighbours_Å": {"O–H": 0.98, "Cu–O": 1.96, "H–Cl": 2.13, "Cu–Cl": 2.26, "Rb–Cl": 3.38}, "neighbours": {"Rb": "8 Cl (4 at 3.38 and 4 at 3.39 Å) [RbCl₈ cube]", "Cu": "2 O at 1.96 Å (180° apart) and 4 Cl (2 at 2.26 and 2 at 3.06 Å)", "O": "2 H at 0.98 Å (108° apart) and 1 Cu at 1.96 Å", "H": "1 O at 0.98 Å, facing 1 Cl at 2.13 Å (O–H···Cl 172°)", "Cl1": "1 Cu at 2.26 Å and 4 Rb at 3.39 Å", "Cl2": "2 H at 2.13 Å (bonded to other atoms), 1 Cu at 3.06 Å and 4 Rb at 3.38 Å"}, "lowest_mixture_of_other_formulas": [{"formula": "Rb2CuCl4", "space_group": "Cmce", "share_of_atoms": 0.538, "formation_energy_eV_per_atom": -1.635, "structure_is_from": "the Materials Project"}, {"formula": "H2O", "space_group": "Cmc2_1", "share_of_atoms": 0.462, "formation_energy_eV_per_atom": -1.045, "structure_is_from": "the Materials Project"}], "energy_above_that_mixture_meV_per_atom": 4}, "measured": ["Measured at an unlisted temperature: a = 7.596 Å and c = 8.027 Å (Waizumi et al., Acta Crystallographica C, 1992; COD 2000655). The relaxed volume is 0.6% larger. In the measured cell, the relaxed fractional coordinates put every atom within 0.07 Å of its measured place.", "The measured refractive index is 1.621, for light polarised along c (Swanson et al., NBS Monograph 25, Section 10, 1972).", "The measured refractive index is 1.648, for light polarised in the basal plane (Swanson et al., NBS Monograph 25, Section 10, 1972).", "Measured: volume 17.81 Å³/atom (diffraction)."], "structure": {"cell": {"a": 7.62, "c": 8.024}, "sites": [["Rb", "4d", 0, 0.5, 0.25], ["Cu", "2a", 0, 0, 0], ["O", "4e", 0, 0, 0.2437], ["H", "8j", 0.0737, 0.0737, 0.3158], ["Cl", "4f", 0.2098, 0.2098, 0], ["Cl", "4g", 0.2843, 0.7157, 0]], "relaxed_in": "r²SCAN", "before_relaxation": {"source": "a measured one from the Crystallography Open Database", "space_group": "P4_2/mnm", "cell": {"a": 7.596, "c": 8.027}, "sites": [["Rb", "4d", 0, 0.5, 0.25], ["Cu", "2a", 0, 0, 0], ["O", "4e", 0, 0, 0.2454], ["H", "8j", 0.07, 0.07, 0.31], ["Cl", "4f", 0.2101, 0.2101, 0], ["Cl", "4g", 0.2793, 0.7207, 0]]}}, "notes_on_the_results": {"notes": ["The formation energy is relative to bcc Rb, fcc Cu, O₂ molecules, H₂ molecules and Cl₂ molecules.", "The relaxed crystal is itself among the listed phases, one from the Materials Project, and the Materials Project or the COD lists a sample in its space group.", "The band gap runs from the top of the valence bands at Γ in the majority spin to the bottom of the conduction bands at A in the other. The least direct gap within one spin lies at Γ.", "Without a U, the gap in r²SCAN of a compound with moments on an open d shell can be several times too narrow."]}, "run_times": {"relaxation_and_ground_state": ["r²SCAN single point, 5 runs (26 atoms): from 11 s (3×3×3 k-mesh, light settings) to 24 s (3×3×3 k-mesh, spin-polarised, light settings) on 4 vCPUs (AMD EPYC), summing to 87 s.", "r²SCAN single point, 4 runs (spin-polarised): from 13 s (26 atoms, 96 k-points) to 30 s (52 atoms, 48 k-points) on 16 vCPUs (AMD EPYC), summing to 76 s.", "r²SCAN relaxation (26 atoms, 3×3×3 k-mesh, spin-polarised, 6 steps): 12 s on 16 vCPUs (AMD EPYC).", "r²SCAN single point with band energies, 2 runs (26 atoms, 96 k-points, spin-polarised): 18 s (bands at 13 k-points) and 23 s (bands at 34 k-points) on 16 vCPUs (AMD EPYC).", "Together these used 40 vCPU-minutes."]}}